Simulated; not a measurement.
{"series": "CH2C(O)CHC(CH2)O*, on the clean faces of conductors", "what_changes": "the face", "about": "These values are gathered from the members' own records, and the series may have further members that aren't given here. A pair of members is compared in the methods that have both. The methods disagree on it if two put it in opposite orders, each by more than any stated margin, and it's otherwise too close to tell if one is within that margin. Signs are counted likewise. A percentage is null where the mean size is within the margin. Agreement between methods doesn't show that they're right.", "quantities": [{"quantity": "the energy of 5 CH4(g) + 2 H2O(g) → CH2C(O)CHC(CH2)O* + 9.5 H2(g), in eV", "methods_and_checks": ["Plane-wave PAW DFT. rev-vdW-DF2 made the structures and vibrations, from starts that learned potentials proposed, and r²SCAN+rVV10, optB88-vdW and RPBE are single points on those structures. optB88-vdW is close kin to rev-vdW-DF2, so their agreement shows little, and RPBE has no dispersion, so it binds large fragments too weakly. A star marks what is adsorbed. Each fragment is alone in its cell on a clean face, where a film that grows is crowded and rough. Energies are electronic, with no zero-point energy unless they say so. Against 9 binding energies of H, O and small molecules on Ru, Rh and Ir, derived from measurements, the mean absolute error was 0.33 eV (29% of the mean size) in rev-vdW-DF2, 0.49 (43%) in r²SCAN+rVV10, 0.33 (29%) in optB88-vdW and 0.29 (25%) in RPBE. In rev-vdW-DF2, all of them were too strong. RPBE's error is mostly that of NH₃ and two alkanes, which it binds too weakly or not at all. In rev-vdW-DF2, 7 differences between them of over 0.2 eV (0.61 on average) were 25% off, and 100% had the right sign. So rev-vdW-DF2 missed our pass mark (0.2 eV and 25%, with differences under 50% off and 85% right in sign). Trends between faces are barely tested. No measured case had a halogen, a precursor or a large ligand, or was on Mo or a compound."], "members": [{"member": "Co(0001)", "rev-vdW-DF2": 4.86, "r²SCAN+rVV10": 5.3, "optB88-vdW": 4.9, "RPBE": 7.82}, {"member": "Ir(100)", "rev-vdW-DF2": 3.82, "r²SCAN+rVV10": 4.05, "optB88-vdW": 3.8, "RPBE": 6.58}, {"member": "Mo(111)", "rev-vdW-DF2": 2.66, "r²SCAN+rVV10": 3.03, "optB88-vdW": 2.57, "RPBE": 5.08}, {"member": "Mo(321)", "rev-vdW-DF2": 2.42, "r²SCAN+rVV10": 2.8, "optB88-vdW": 2.4, "RPBE": 5.09}, {"member": "Ni(111)", "rev-vdW-DF2": 5.24, "r²SCAN+rVV10": 5.44, "optB88-vdW": 5.16, "RPBE": 7.97}, {"member": "NiSi(010)", "rev-vdW-DF2": 3.46, "r²SCAN+rVV10": 3.76, "optB88-vdW": 3.34, "RPBE": 5.85}, {"member": "Pt(111)", "rev-vdW-DF2": 5.42, "r²SCAN+rVV10": 5.65, "optB88-vdW": 5.36, "RPBE": 8.08}, {"member": "PtSi(011)", "rev-vdW-DF2": 3.73, "r²SCAN+rVV10": 4.05, "optB88-vdW": 3.56, "RPBE": 6.02}, {"member": "Rh(100)", "rev-vdW-DF2": 3.9, "r²SCAN+rVV10": 4.12, "optB88-vdW": 3.82, "RPBE": 6.66}, {"member": "Rh(111)", "rev-vdW-DF2": 4.47, "r²SCAN+rVV10": 4.77, "optB88-vdW": 4.39, "RPBE": 7.13}, {"member": "Rh(211)", "rev-vdW-DF2": 4.27, "r²SCAN+rVV10": 4.6, "optB88-vdW": 4.15, "RPBE": 6.92}, {"member": "Ru(0001)", "rev-vdW-DF2": 3.64, "r²SCAN+rVV10": 4.0, "optB88-vdW": 3.62, "RPBE": 6.32}, {"member": "Ru(10-11)", "rev-vdW-DF2": 3.24, "r²SCAN+rVV10": 3.58, "optB88-vdW": 3.22, "RPBE": 6.0}, {"member": "Ru(10-15)", "rev-vdW-DF2": 3.2, "r²SCAN+rVV10": 3.55, "optB88-vdW": 3.12, "RPBE": 5.92}, {"member": "RuAl(110)", "rev-vdW-DF2": 4.33, "r²SCAN+rVV10": 4.88, "optB88-vdW": 4.28, "RPBE": 7.0}, {"member": "ScSi(010)", "rev-vdW-DF2": 2.37, "r²SCAN+rVV10": 2.96, "optB88-vdW": 2.0, "RPBE": 4.43}], "agreement": {"margin": 0.05, "all methods but RPBE": {"on_each_member's_sign": {"agree": 16, "disagree": 0}, "on_each_pair's_order": {"agree": 113, "disagree": 3, "too_close_to_tell": 4}}, "all methods": {"on_each_member's_sign": {"agree": 16, "disagree": 0}, "on_each_pair's_order": {"agree": 109, "disagree": 5, "too_close_to_tell": 6}}, "r²SCAN+rVV10 against rev-vdW-DF2": {"on_each_member's_sign": {"agree": 16, "disagree": 0}, "on_each_pair's_order": {"agree": 114, "disagree": 1, "too_close_to_tell": 5}, "mean_difference": 0.344, "mean_absolute_difference_as_percent_of_the_mean_size": 9.0, "mean_absolute_difference_in_changes_between_members_as_percent_of_their_mean_size": 11.2}, "optB88-vdW against rev-vdW-DF2": {"on_each_member's_sign": {"agree": 16, "disagree": 0}, "on_each_pair's_order": {"agree": 116, "disagree": 1, "too_close_to_tell": 3}, "mean_difference": -0.0837, "mean_absolute_difference_as_percent_of_the_mean_size": 2.3, "mean_absolute_difference_in_changes_between_members_as_percent_of_their_mean_size": 8.3}, "RPBE against rev-vdW-DF2": {"on_each_member's_sign": {"agree": 16, "disagree": 0}, "on_each_pair's_order": {"agree": 113, "disagree": 3, "too_close_to_tell": 4}, "mean_difference": 2.61, "mean_absolute_difference_as_percent_of_the_mean_size": 68.6, "mean_absolute_difference_in_changes_between_members_as_percent_of_their_mean_size": 21.2}}}]}